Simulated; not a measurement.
{"formula": "Mg5Pd6As", "space_group": "Cmmm", "property": "optical response and colour of a metal", "method": {"name": "r²SCAN", "program": "dft", "known_error": "In our tests on 21 metals, its reflectance near 633 nm missed the measured one by 4 percentage points in the median, but by 19 to 28 in copper, TiN and AuAl₂, and in an earlier test by 38 in VN."}, "notes": ["The spectrum is that of independent particles, without local fields or spin–orbit coupling. The free electrons' damping isn't calculated, but taken as 0.1 eV. The transitions between bands are smeared by 0.1 eV, and their lifetimes, which would smooth peaks and dips, are left out.", "A reflectance is a flat surface's at normal incidence, and the colour is that of its mirror reflection in daylight. They and ε are means over polarisations. The film is free-standing and has that mean ε, and the sunlight is AM1.5G. The sphere is far smaller than the wavelength, and a value for a range is a mean over photon energy.", "The lowest plasmon is taken as the first energy at which ε₁ rises through zero with an ε₂ under 2, or under 5 if that zero is sharp. The strongest peak of energy loss can lie far higher. Over 8 eV ε₁ often grazes zero, so the plasmon can be many eV wide, and another zero could have counted. Its energy hasn't been tested against measurement."], "structure": {"cell": {"a": 4.484, "b": 13.452, "c": 6.222}, "sites": [["Mg", "2a", 0, 0, 0], ["Mg", "4i", 0, 0.3308, 0], ["Mg", "4j", 0, 0.3312, 0.5], ["Pd", "4l", 0, 0.5, 0.2536], ["Pd", "8n", 0, 0.1634, 0.255], ["As", "2d", 0, 0, 0.5]], "relaxed_in": "r²SCAN", "starting_structure": "a calculated one from the Alexandria database"}, "values": {"unscreened_plasma_energy_of_free_electrons_eV": 4.92, "least_unscreened_plasma_energy_over_polarisations_eV": 4.59, "polarisation_of_plasmon_and_onset": "along b", "lowest_plasmon_eV": 15.72, "interband_onset_eV": null, "reflectance_percent": {"450 nm": 47, "550 nm": 56, "633 nm": 62, "650 nm": 64}, "permittivity_at_633_nm": {"ε1": -8.0, "ε2": 11}, "interband_ε2": {"0.5 eV": 88, "0.75 eV": 47, "1 eV": 31, "1.25 eV": 20, "1.5 eV": 16, "2 eV": 11, "3 eV": 8.3, "5 eV": 5.6}, "plasmonic_quality_−ε1/ε2_at_633_nm": 0.71, "colour_CIELAB": {"L*": 80, "a*": 0, "b*": 9, "C*": 9}, "sunlight_absorbed_by_an_opaque_piece_percent": 33, "daylight_through_a_10_nm_film_percent": 37, "width_of_hyperbolic_range_eV": 0.0, "absorption_of_a_small_sphere_in_water_um2_per_um3": {"400 to 700 nm": 27, "700 to 1350 nm": 4.8}, "mean_interband_ε2_from_800_to_2500_nm": 35}, "ground_state": {"method": "r²SCAN", "program": "dft", "energy_above_hull_meV_per_atom": 36, "magnetic_order": "none"}, "notes_on_the_results": {"notes": ["The free electrons' plasma energy is 4.92 eV (5.0 along a, 5.1 along b and 4.6 along c). The plasmon is given for light polarised along b, where the crystal conducts best. That polarisation's ε₁ first rises through zero at 7.76 eV, but with an ε₂ of 2.9 that is too damped to count as a plasmon. With such a loss a zero counts only if its width is under a fifth of its energy, and this one's width is 5.53 eV. The lowest zero that is sharp, or has little loss, is the plasmon at 15.72 eV.", "For light polarised along b, the ε₂ of the transitions between bands is already over 1 at 0.3 eV, the lowest energy that is looked at, so no onset is given. A clear window, in which it stays under 1 just above the plasmon, is looked for only where the plasmon lies under 5 eV.", "At 633 nm, depending on the polarisation, it reflects 59% along a, 60% along b and 68% along c, a contrast of 9 points.", "The absorption of a small sphere of it in water has no strong, clear peak between 0.5 and 5 eV, but rises to 84 μm² per μm³ by 5 eV. The sphere's plasmon needs ε₁ near −3.5 and a small ε₂.", "From 7.20 eV to 7.95 eV, ε₁ is negative for one polarisation and positive for another, and that is the widest of several such stretches. But to count as hyperbolic it has to be larger in size than ε₂ in both, and no such range is 0.05 eV wide. Within that stretch it comes nearest at 7.84 eV, where ε is −0.16 + 3.1i along a, 0.07 + 2.9i along b and 0.31 + 2.9i along c."]}, "run_times": {"this_property": ["r²SCAN single point with independent-particle optics (12 atoms, 320 k-points, 80-point k-mesh for the optics, 176 bands, k·p interpolation between the k-points): 2.5 min on 4 vCPUs (AMD EPYC)."]}}